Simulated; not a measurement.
{"formula": "NbCrSi", "space_group": "P-62m", "property": "phonon-limited electrical resistivity", "method": {"name": "An attempt at harmonic phonons and their coupling to each spin's electrons by linear response in PBEsol, without spin–orbit coupling", "program": "dft", "known_error": "It leaves out magnons and disorder of the spins, and in our tests it gave 0.24 to 0.79 times the measured resistivities of seven magnets that are ordered at 300 K, and Fe's current a polarisation of 21%, against 77% measured in a film (arXiv:2412.20531)."}, "notes": ["It's in PBEsol since we don't run r²SCAN's linear response on magnets.", "The remaining notes are on the crystal's structure and ground state.", "r²SCAN puts the magnetic metals Cr, Fe and Co too low in energy beside many of their compounds, so one that has been made can seem unstable, most of all where that element is among its competing phases.", "r²SCAN can give a metal moments that are too large, or that the real one lacks, and can choose the wrong order."], "caution": "The crystal's structure or ground state is in some doubt; see the notes after the results.", "values": {"resistivity_300K_microohm_cm": null}, "structure": {"cell": {"a": 6.467, "c": 3.647}, "sites": [["Nb", "3f", 0.4158, 0, 0], ["Cr", "3g", 0.7553, 0, 0.5], ["Si", "1a", 0, 0, 0], ["Si", "2d", "1/3", "2/3", 0.5]], "relaxed_in": "r²SCAN", "starting_structure": "a calculated one from the Materials Project"}, "ground_state": {"method": "r²SCAN", "program": "dft", "energy_above_hull_meV_per_atom": 29, "magnetic_order": "ferromagnetic"}, "notes_on_the_results": {"notes": ["No value is given. PBEsol loses its moments, so the response would be of another state than the ground state's. Either state may be the real one.", "The remaining notes are on the crystal's structure and ground state.", "The crystal lies 29 meV per atom above another structure of this formula, one from our own calculations in space group Pnma."]}, "run_times": {"this_property": ["PBEsol single point, 3 runs (9 atoms): from 10 s (112 k-points, spin-polarised) to 25 s (960 k-points, spin-polarised) on 4 vCPUs (AMD EPYC), summing to 47 s.", "PBEsol relaxation, 2 runs (9 atoms): 10 s (396 k-points, 2 steps) and 36 s (360 k-points, spin-polarised, 8 steps) on 4 vCPUs (AMD EPYC).", "Together these used 6.2 vCPU-minutes."]}}